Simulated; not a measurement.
{"formula": "CaF2", "space_group": "Fm-3m", "property": "the electronic and static permittivities, Born charges and optical vibrations at Γ", "method": {"name": "the dielectric response, starting from the crystal as relaxed in revPBE", "program": "our DFT code", "run_in": "revPBE", "as_run": ["Our DFT code calculated the response to a field and the vibrations at Γ by perturbation theory in revPBE, for the relaxed crystal."], "by_quantity": ["birefringence: revPBE, of the electrons alone, at long wavelengths; in size", "refractive index: revPBE, of the electrons alone, at long wavelengths"], "in_general": "Perturbation theory gives the electronic permittivity and, except in most magnets, the Born charges. Where it can't take the ground state's functional, another stands in. Harmonic vibrations give the ions' part. Against measurements, r²SCAN's electronic permittivity was typically 5% off (HSE06's 2%), at worst 31% high or 66% low, and the top frequency 3%. Across 120 crystals, r²SCAN's static permittivity was typically 4% off below 20, and 21% above. Our DFT code gives the electrons' response and force constants. A repeat uses VASP. Our own scripts take slopes where runs give only forces or Berry phases, impose symmetry and sum rules, find the modes, and apply Gonze and Lee's formulas."}, "notes": ["Our DFT code calculated the response to a field and the vibrations at Γ by perturbation theory in revPBE, for the relaxed crystal."], "structure": {"cell": {"a": 5.587}, "sites": [["Ca", "4a", 0, 0, 0], ["F", "8c", 0.25, 0.25, 0.25]], "relaxed_in": "revPBE", "starting_structure": "a measured one from the Crystallography Open Database"}, "values": {"electronic_permittivity": 2.22, "static_permittivity": 9.9, "refractive_index": 1.49, "birefringence": 0, "lowest_optical_vibration_at_Γ_in_cm⁻¹": 205, "highest_vibration_at_Γ_without_the_longitudinal_shift_in_cm⁻¹": 292, "highest_vibration_at_Γ_with_the_longitudinal_shift_in_cm⁻¹": 434}, "notes_on_the_results": {"notes": ["Electronic permittivity ε∞, with the ions held: 2.22. Well below the gap and above the vibrations, the mean gives a refractive index of 1.490.", "Born charges in e, as means over directions: Ca +2.37, F −1.18.", "Static permittivity, with the ions free and the cell held: 9.90. The ions' part comes from the vibration at 205 cm⁻¹, whose kinetic energy is 51% F and 49% Ca.", "Optical vibrations at Γ, without the longitudinal shift, in cm⁻¹: 205* (×3), 292 (×3). Those marked * are infrared-active. The lowest one's kinetic energy is 51% F and 49% Ca, and the highest one's 100% F. With the field that a long polar wave brings, the highest frequency in any direction is 434 cm⁻¹, and that vibration's kinetic energy is 51% F and 49% Ca."]}, "run_times": {"this_calculation": ["Our DFT code, revPBE DFPT Γ-point phonons, permittivity and Born charges with their ground state (3 atoms, 6×6×6 k-mesh): 7 s on 4 vCPUs (Intel Xeon)."]}}